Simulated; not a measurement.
{"formula": "LaAu11Sn", "space_group": "C2/m", "property": "relaxed structure and formation energy", "method": {"name": "r²SCAN", "program": "dft", "known_error": "On alloys and other crystals with few anions or none in our tests, it missed measured formation enthalpies by 0.05 eV per atom and volumes by 1.5% on average. Its competing phases and elements may have used any of our builds. Put on one zero, their energies agreed within 0.13 meV per atom in nine of ten, but about one magnetic run in fifty ended in another state."}, "notes": ["A learned potential took the relaxation's first steps, and DFT finished it. No distortion of lower symmetry was looked for, except any that an order of spins or orbitals brings, so the crystal may be unstable against one.", "The values with spin–orbit coupling rest on a further run, with no atom moved. All the others leave it out.", "The hull is built from a list of measured and predicted phases of these elements, in the same method. Most of those were relaxed by a learned potential and then loosely by DFT, which in a few left the potential's cell as it was.", "In our tests the cohesive energies of 22 transition metals missed by 0.4 eV per atom on average, and a compound carries its elements' errors in proportion.", "The states at the Fermi level are averaged over about 0.1 eV.", "A label such as Au1 counts that element's sites, in the structure's order.", "The formation energy is relative to double hcp La, fcc Au and grey Sn.", "Our list of phases has no other structure of this formula, so none was compared.", "r²SCAN puts grey tin, the reference for Sn, about 0.1 eV per atom too far below white tin, the metal (against the real difference in Mehl et al., arXiv:2010.07168). So a metal's formation energy can be about 0.1 eV too high for each Sn atom, as our fit to measured intermetallics also finds, with a wide scatter. That changes its energy above the hull only where elemental Sn is a competing phase."], "structure": {"cell": {"a": 5.555, "b": 12.773, "c": 7.767, "beta": 111.17}, "sites": [["La", "2a", 0, 0, 0], ["Au", "2c", 0, 0, 0.5], ["Au", "4e", 0.25, 0.25, 0], ["Au", "8j", 0.105, 0.3926, 0.2124], ["Au", "8j", 0.1666, 0.1774, 0.338], ["Sn", "2d", 0, 0.5, 0.5]], "relaxed_in": "r²SCAN", "before_relaxation": {"source": "a calculated one from the Alexandria database", "space_group": "C2/m", "cell": {"a": 5.6, "b": 13.19, "c": 7.616, "beta": 110.65}, "sites": [["La", "2a", 0, 0, 0], ["Au", "2c", 0, 0, 0.5], ["Au", "4e", 0.25, 0.25, 0], ["Au", "8j", 0.0995, 0.3937, 0.2101], ["Au", "8j", 0.161, 0.1775, 0.3416], ["Sn", "2d", 0, 0.5, 0.5]]}}, "values": {"formation_energy_eV_per_atom": -0.231, "energy_above_hull_meV_per_atom": 49, "cohesive_energy_eV_per_atom": 3.68, "band_gap_eV": 0.0, "states_at_fermi_level_per_eV_per_atom": 0.29, "unenhanced_sommerfeld_coefficient_mJ_per_K2_per_mol_of_atoms": 0.69, "density_g_per_cm3": 15.67, "volume_Å3_per_atom": 19.77, "magnetic_order": "none", "formation_energy_with_spin_orbit_eV_per_atom": -0.23, "band_gap_with_spin_orbit_eV": 0.0, "states_at_fermi_level_with_spin_orbit_per_eV_per_atom": 0.3, "dimensions_of_bonding": 3, "is_polar": false, "nearest_neighbours_Å": {"Au–Au": 2.74, "Au–Sn": 2.78, "La–Au": 3.34}, "neighbours": {"La": "16 Au at 3.34 to 3.48 Å", "Au1": "2 Sn at 2.78 Å and 8 Au (4 at 2.85 and 4 at 2.90 Å)", "Au2": "10 Au at 2.75 to 2.97 Å and 2 La at 3.48 Å [icosahedron]", "Au3": "9 Au at 2.74 to 3.38 Å, 1 Sn at 2.86 Å and 2 La at 3.45 and 3.47 Å [distorted icosahedron]", "Au4": "10 Au at 2.90 to 3.38 Å, 1 Sn at 2.91 Å and 1 La at 3.34 Å", "Sn": "10 Au (2 at 2.78, 4 at 2.86 and 4 at 2.91 Å)"}, "shortest_distances_of_other_pairs_Å": {"La–Sn": 3.87}, "lowest_mixture_of_other_formulas": [{"formula": "LaAu6", "space_group": "C2/c", "share_of_atoms": 0.538, "formation_energy_eV_per_atom": -0.484, "structure_is_by_analogy": true}, {"formula": "Au", "share_of_atoms": 0.308}, {"formula": "AuSn", "space_group": "P6_3/mmc", "share_of_atoms": 0.154, "formation_energy_eV_per_atom": -0.13, "structure_is_from": "the Materials Project"}], "energy_above_that_mixture_meV_per_atom": 49}, "notes_on_the_results": {"notes": ["No lower state came from starting with parallel spins."]}, "run_times": {"relaxation_and_ground_state": ["The learned potential PET-MAD, first guess at the structure, which DFT may not use (13 atoms): 12 s on 4 vCPUs (AMD EPYC).", "r²SCAN single point, 2 runs (13 atoms): 24 s (45 k-points, spin-polarised) and 41 s (160 k-points, light settings) on 4 vCPUs (Intel Xeon).", "r²SCAN single point, 3 runs (13 atoms): from 8 s (160 k-points, spin-polarised, light settings) to 10 s (375 k-points) on 16 vCPUs (AMD EPYC), summing to 26 s.", "r²SCAN relaxation, 2 runs (13 atoms): 16 s (160 k-points, 8 steps) and 19 s (375 k-points, 5 steps) on 16 vCPUs (AMD EPYC).", "r²SCAN single point with band energies (13 atoms, 192 k-points, bands at 294 k-points): 60 s on 16 vCPUs (Intel Xeon).", "r²SCAN single point with density of states (13 atoms, 80 k-points, 640-point k-mesh for the density of states): 79 s on 16 vCPUs (Intel Xeon).", "r²SCAN+SOC single point with density of states (13 atoms, 80 k-points, 640-point k-mesh for the density of states): 2.6 min on 16 vCPUs (Intel Xeon).", "Together these used 1.7 vCPU-hours."]}}